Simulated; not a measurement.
{"formula": "GeSi", "space_group": "F-43m", "property": "point defect", "of": {"defect": "Ni on Ge's site"}, "method": {"name": "DD-RSH-CAM supercell at one k-point, with the atoms relaxed from where r²SCAN left them after a search in PBEsol, and corrected for its size, with r²SCAN's changes of energy in a larger supercell of 128 atoms", "program": "VASP 6.6.1, with our DFT code for the band gap and the permittivities, and pydefect 0.10.1 for the correction", "known_error": "Only four levels of V to Ni in semiconductors were checked, which were 0.5 eV from measured ones on average and up to 1.2; those tests had no larger supercell and no relaxation in the hybrid. This method failed a later check on 3d metals on a host atom's site, though it would have passed without the cases in Ge. It missed 4 of 13 measured levels, and we allowed at most a fifth. With each missed one put at a band edge, it was off by 27% of the gap on average, and a guess of mid-gap by 28%. That leaves out 32 more, which it hadn't settled or hadn't been run for. Of the 8 in hosts other than Ge it missed 1, and was off by 19%, against that guess's 23%."}, "notes": ["Where Ni has a partly filled d or f shell, its levels are less sure, since its starting structures and spins come from semilocal functionals, and a hybrid too can misplace such a shell.", "Only the nearest neighbours are listed, so longer bonds may be left out."], "caution": "Some of these results are doubtful; see the notes after them.", "structure": {"cell": {"a": 5.545}, "sites": [["Ge", "4a", 0, 0, 0], ["Si", "4c", 0.25, 0.25, 0.25]], "relaxed_in": "r²SCAN", "starting_structure": "a calculated one from the Materials Project"}, "values": {"host_band_gap_eV": 1.01, "stable_charges": [0, -1], "further_charges_may_be_stable": true, "transition_levels": [{"charges": "0/-1", "above_valence_band_eV": null, "below_conduction_band_eV": null}]}, "ground_state": {"method": "r²SCAN", "program": "our DFT code", "energy_above_hull_meV_per_atom": 13, "magnetic_order": "none"}, "notes_on_the_results": {"notes": ["Charges from 0 to −4 were calculated, in a supercell of 54 atoms whose images lie 11.8 Å apart. There, at one mean-value k-point, away from Γ, VASP relaxed 25 defect structures with PBEsol, and then, with r²SCAN, the best at each charge that the defect held. A relaxation stops, often at its first step in the second functional, once it is predicted to gain under 4 meV more in the first or 8 meV in the second, and that gain is counted. One that runs out of steps may have up to 50 meV left. The size correction (after Kumagai and Oba) uses a static permittivity of 13.0.", "VASP then relaxed the perfect cell and six of the defect's structures in DD-RSH-CAM, on the same lattice. The perfect cell's atoms hardly moved. The valence-band top is the perfect cell's highest level, moved by r²SCAN's step from its k-point to the true top, and the gap of 1.0 eV is DD-RSH-CAM's by our DFT code. DD-RSH-CAM's share of exact exchange falls from 100% at short range to 8% at long range, which is the inverse of the crystal's electronic permittivity, and is half way between at 0.4 Å.", "With r²SCAN, VASP also relaxed the states that are stable or nearly so in a larger supercell, of 128 atoms whose images lie 15.7 Å apart, and corrected them likewise. That changed their energies by +0.13 eV at 0, +0.19 eV at −1, +0.23 eV at −2 and +0.11 eV at −3. DD-RSH-CAM wasn't run in that cell, and its energies at those charges are given the same changes.", "As the Fermi level rises through the gap, the defect's charge goes from 0 to −1. (0/−1) isn't settled: at a charge of 0, a further hole may well be held like the one before it, but this method can't show by how much. It isn't known whether the defect can turn positive.", "Counting from the valence-band top, the study from r²SCAN's energies, in HSE06's gap of 1.1 eV, has (0/−1) at 0.54 eV; (−1/−2) at 0.89 eV. That puts (0/−1) 0.56 eV and (−1/−2) 0.21 eV below HSE06's conduction-band bottom.", "At a charge of −1, with one unpaired electron and 80% of the atoms' spin on one Ni, it has 4 Si at 2.35 to 2.41 Å, where Ge had 4 Si at 2.40 Å.", "The defect's own relaxation in DD-RSH-CAM gained 0.04 eV at 0, 0.56 eV at −1, 0.04 eV at −2, 0.29 eV at −3 and 0.01 eV at −4.", "These further numbers aren't settled. By DD-RSH-CAM's own states, at 0, −1, −2, −3 and −4, (0/−1) lies 0.79 eV inside the valence band.", "Another form of this crystal is 5 meV per atom lower, so this one may be unstable to a distortion that this supercell can't hold.", "The functionals r²SCAN, HSE06 and DD-RSH-CAM agree that this defect can turn negative (an acceptor level), but not on its charges: in r²SCAN and HSE06 it is stable at a charge of 0, −1 and −2; in DD-RSH-CAM at 0 and −1. A level counts here however deep it is, and needn't dope the crystal. Further charges may be stable in each. Of the levels that can be compared, (−1/−2) differs most: r²SCAN and HSE06 put it 81% and 87% of the way up their gaps, and differ by 6% of the gap. Levels that aren't settled in DD-RSH-CAM are left out of this comparison, and the functionals may differ more on those. These results aren't independent: each hybrid starts from r²SCAN's structures and spins and tries no other charge, and r²SCAN takes HSE06's band edges.", "Across a series of dopants on Ge's site in this crystal, r²SCAN, HSE06 and DD-RSH-CAM mostly agree on the trend of the levels that all three give as values. Among 18 dopants, 131 pairs of those levels have the same charges and lie at least 5% of the gap apart in some functional, and all three put 125 of these pairs in the same order. That leaves out any level that one of them doesn't settle, on which they may agree less. On whether a dopant can turn positive, negative, both or neither anywhere in the gap, they agree for 22 of the 24 whose stable charges all three give.", "The remaining notes are on the crystal's structure and ground state.", "At its size, the gap in r²SCAN is typically 20 to 40% too narrow, by our tests, and can be under half the real one."]}, "run_times": {"this_property": ["Our DFT code, r²SCAN DFPT permittivity and Born charges with their ground state (2 atoms, 7×7×7 k-mesh, 10×10×10 k-mesh for the density and further k-points of its own for the field's response): 20 s on 4 vCPUs (Intel Xeon Platinum 8488C).", "Our DFT code, RPA@r²SCAN dielectric matrix at one q-point with its ground state (2 atoms, 2×2×2 k-mesh, 383 empty bands, 150 eV screening cutoff): 2 s on 4 vCPUs (AMD EPYC).", "Our DFT code, DD-RSH-CAM single point (2 atoms, 7×7×7 k-mesh): 4 s on 16 vCPUs (AMD EPYC).", "Our DFT code, DD-RSH-CAM's screened stand-in single point with band energies (2 atoms, 7×7×7 k-mesh, bands at 3 k-points): 7 s on 16 vCPUs (AMD EPYC).", "Our DFT code, r²SCAN single point (2 atoms, 6×6×6 k-mesh): 2 s on 4 vCPUs (AMD EPYC 9R05).", "Our DFT code, HSE06 single point with band energies (2 atoms, 7×7×7 k-mesh, bands at 3 k-points): 6 s on 16 vCPUs (AMD EPYC).", "Our DFT code, r²SCAN single point with band energies (2 atoms, 432 k-points, bands at 4 k-points): 3 s on 4 vCPUs (Intel Xeon 6975P-C).", "Our DFT code, r²SCAN DFPT Γ-point phonons, permittivity and Born charges with their ground state (2 atoms, 7×7×7 k-mesh, 10×10×10 k-mesh for the density and further k-points of its own for the field's response): 12 s on 4 vCPUs (Intel Xeon 6975P-C).", "pydefect, finite-size charge corrections, 38 runs: 1 to 4 s each on 4 vCPUs (AMD EPYC), summing to 73 s.", "Its runs, timed or not, include those on the perfect crystal, and the semilocal search for the defect's structures."]}}